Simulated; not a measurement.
{"formula": "NaTl3In4I8", "space_group": "R-3m", "property": "relaxed structure and formation energy", "method": {"name": "r²SCAN+rVV10", "program": "our DFT code"}, "notes": ["A learned potential took the relaxation's first steps, and DFT finished it. No distortion of lower symmetry was looked for, except any that an order of spins or orbitals brings, so the crystal may be unstable against one.", "The values with spin–orbit coupling rest on a further run, with no atom moved. All the others leave it out. In our tests on six compounds, our DFT code and VASP differed by 0.01 eV per atom on average in the coupling's effect on the formation energy.", "The hull is built from a list of measured and predicted phases of these elements, in the same method. Most of those were relaxed by a learned potential and then loosely by DFT, which in a few left the potential's cell as it was.", "Without spin–orbit coupling, which lowers free atoms of Tl, Pb, Bi and Po, the cohesive energy is too high.", "A label such as In1 counts that element's sites, in the structure's order.", "The formation energy is relative to bcc Na, hcp Tl, fcc In and solid I₂.", "Our list of phases has no other structure of this formula, so none was compared.", "Without spin–orbit coupling, the gap in r²SCAN+rVV10 of a halide of Tl or Pb is typically about 10% too narrow.", "With spin–orbit coupling a gap in r²SCAN+rVV10 is usually too narrow, so it needn't be nearer the real one than the gap without."], "caution": "Some of these results are doubtful; see the notes after them.", "structure": {"cell": {"a": 9.717, "c": 23.77}, "sites": [["Na", "3a", 0, 0, 0], ["Tl", "9e", 0.5, 0, 0], ["In", "3b", 0, 0, 0.5], ["In", "9d", 0.5, 0, 0.5], ["I", "6c", 0, 0, 0.2489], ["I", "18h", 0.1602, 0.8398, 0.0811]], "relaxed_in": "r²SCAN+rVV10", "before_relaxation": {"source": "a calculated one from the Alexandria database", "space_group": "R-3m", "cell": {"a": 9.896, "c": 24.21}, "sites": [["Na", "3a", 0, 0, 0], ["Tl", "9e", 0.5, 0, 0], ["In", "3b", 0, 0, 0.5], ["In", "9d", 0.5, 0, 0.5], ["I", "6c", 0, 0, 0.2488], ["I", "18h", 0.1607, 0.8393, 0.0815]]}}, "values": {"formation_energy_eV_per_atom": -0.669, "energy_above_hull_meV_per_atom": 48, "cohesive_energy_eV_per_atom": 2.57, "band_gap_eV": 1.62, "density_g_per_cm3": 5.41, "volume_Å3_per_atom": 40.5, "magnetic_order": "none", "formation_energy_with_spin_orbit_eV_per_atom": -0.628, "band_gap_with_spin_orbit_eV": 1.44, "dimensions_of_bonding": 3, "is_polar": false, "nearest_neighbours_Å": {"Na–I": 3.31, "In–I": 3.42, "Tl–I": 3.45}, "neighbours": {"Na": "6 I at 3.31 Å [NaI₆ octahedron]", "Tl": "6 I at 3.45 Å [TlI₆ octahedron, angles 86 to 94°]", "In1": "6 I at 3.55 Å [InI₆ octahedron]", "In2": "6 I at 3.42 Å [InI₆ octahedron, angles 86 to 94°]", "I1": "3 In at 3.42 Å and 3 Tl at 3.45 Å", "I2": "1 Na at 3.31 Å, 3 In (2 at 3.42 and 1 at 3.55 Å) and 2 Tl at 3.45 Å"}, "lowest_mixture_of_other_formulas": [{"formula": "InI", "space_group": "Cmcm", "share_of_atoms": 0.5, "formation_energy_eV_per_atom": -0.522, "structure_is_from": "the Materials Project"}, {"formula": "TlI", "space_group": "Cmcm", "share_of_atoms": 0.375, "formation_energy_eV_per_atom": -0.724, "structure_is_from": "the Materials Project"}, {"formula": "NaI", "space_group": "Fm-3m", "share_of_atoms": 0.125, "formation_energy_eV_per_atom": -1.472, "structure_is_from": "the Materials Project"}], "energy_above_that_mixture_meV_per_atom": 48}, "notes_on_the_results": {"notes": ["Through its 6 I, Na shares edges with 6 Tl and 6 In, and corners with 6 In. Through its 6 I, Tl shares edges with 2 Na, 4 Tl and 6 In, and corners with 6 In. Through its 6 I, In1 shares edges with 6 Tl and 6 In, and corners with 6 Na. Through its 6 I, In2 shares edges with 2 Na, 4 Tl and 6 In, and corners with 6 Tl.", "No moments survive from a start with parallel spins.", "Whether the band gap is direct is left open, since the calculated cell is nearly 4 copies of a smaller one, whose bands it folds together."], "on_the_method": {"known_error": "On compounds with a large volume per atom in our tests, it missed measured formation enthalpies by 0.06 eV per atom and volumes by 1.7% on average. Its competing phases and elements may have used any of our builds. Put on one zero, their energies agreed within 0.13 meV per atom in nine of ten, but about one magnetic run in fifty ended in another state."}}, "run_times": {"relaxation_and_ground_state": ["The learned potential PET-MAD, first guess at the structure, which DFT may not use (16 atoms): 12 s on 4 vCPUs (Intel Xeon).", "Our DFT code, r²SCAN+rVV10 single point, 2 runs (16 atoms): 13 s (2×2×2 k-mesh) and 17 s (16 k-points, spin-polarised) on 4 vCPUs (Intel Xeon).", "Our DFT code, r²SCAN+rVV10 relaxation, 2 runs (16 atoms): 5 s (16 k-points, 5 steps) and 19 s (4×4×4 k-mesh, 3 steps) on 16 vCPUs.", "Our DFT code, r²SCAN+rVV10 single point with band energies (16 atoms, 16 k-points, bands at 30 k-points): 6 s on 16 vCPUs (AMD EPYC).", "Our DFT code, r²SCAN+rVV10 single point with band energies (16 atoms, 16 k-points, bands at 4 k-points): 16 s on 4 vCPUs (Intel Xeon).", "Our DFT code, r²SCAN+rVV10+SOC single point with band energies, 2 runs (16 atoms, 2×2×2 k-mesh): 8 s (with a search for the band edges over many further k-points) and 21 s (bands at 8 k-points) on 16 vCPUs.", "Together these used 20 vCPU-minutes."]}}